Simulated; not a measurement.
{"formula": "ThGa2", "space_group": "I4_1/amd", "property": "plasma frequency and Fermi velocity", "method": {"name": "r²SCAN", "program": "The DFT code and BoltzTraP2 26.3.1", "known_error": "In our tests on 28 metals, its plasma frequencies missed the measured ones by 13% in the median and were mostly too high, most of all in the magnets Fe and FeSn, at 1.7 and 2.6 times the measured."}, "notes": ["BoltzTraP2 interpolated the bands from 13889 irreducible k-points. The sums over the Fermi surface are at 300 K, without spin–orbit coupling. The plasma frequency is Drude's, unscreened. All electrons are taken to have one mean free path λ, which isn't calculated. Correlations that make electrons heavier are left out."], "values": {"plasma_frequency_eV": 1.82, "rms_fermi_velocity_1e5_m_per_s": 4.91, "resistivity_times_mean_free_path_1e-16_ohm_m2": 78.1, "lowest_plasma_frequency_eV": 1.75, "highest_plasma_frequency_eV": 1.86, "resistivity_times_mean_free_path_along_best_axis_1e-16_ohm_m2": 75.3, "resistivity_times_mean_free_path_along_worst_axis_1e-16_ohm_m2": 84.3}, "structure": {"origin_choice": 2, "cell": {"a": 4.263, "c": 14.639}, "sites": [["Th", "4a", 0, 0.75, 0.125], ["Ga", "8e", 0, 0.25, 0.2917]], "relaxed_in": "r²SCAN", "starting_structure": "a measured one from the Crystallography Open Database"}, "ground_state": {"method": "r²SCAN", "program": "dft", "energy_above_hull_meV_per_atom": 0, "magnetic_order": "none"}, "notes_on_the_results": {"notes": ["The plasma frequency is 1.86 eV in the ab plane and 1.75 along c, with a root mean square of 1.82. On their own k-mesh, these sums have 0.12 states per eV and atom at the Fermi level.", "The resistivity times λ is 75.3 × 10⁻¹⁶ Ω m² in the ab plane and 84.3 along c, with a harmonic mean of 78.1."]}, "run_times": {"this_property": ["r²SCAN single point with band energies, 2 runs (6 atoms, 400 k-points): 10 s (bands at 65 k-points) and 13 s (bands at 161 k-points) on 4 vCPUs (AMD EPYC).", "r²SCAN single point with band energies, 17 runs (6 atoms, 400 k-points): from 7 s (bands at 320 k-points) to 31 s (bands at 2,778 k-points) on 16 vCPUs (AMD EPYC), summing to 5.3 min.", "BoltzTraP2, band interpolation and Boltzmann transport, 5 runs (6 atoms, 5 bands): from 4 s (65 irreducible k-points) to 38 s (2,360 irreducible k-points) on 4 vCPUs (AMD EPYC), summing to 60 s.", "BoltzTraP2, band interpolation and Boltzmann transport, 2 runs (6 atoms, 5 bands): 3.7 min (6,981 irreducible k-points) and 22 min (13,889 irreducible k-points) on 32 vCPUs.", "Together these used 15 vCPU-hours."]}}